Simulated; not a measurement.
{"formula": "YAlS3", "space_group": "Ama2", "property": "one free layer's structure and bands, and the energy to peel it off the crystal", "method": {"name": "r²SCAN+rVV10, with HSE06 for the gap that is marked so", "program": "dft", "known_error": "In our tests its exfoliation energies lay within the wide scatter of measurements for three crystals and 35% under the one measurement for a fourth, the gaps of 11 monolayers were on average a fifth narrower than tunnelling spectra give on a substrate (which itself narrows them), and the ionisation energies of three dichalcogenides were within 0.15 eV of the usual values on a substrate, so that with the narrow gaps their affinities came out 0.4 to 0.6 eV too large, while wide-gap BN's ionisation energy was 1.5 eV too small. Those tests were all without HSE06."}, "notes": ["The layer's values leave out spin–orbit coupling.", "The shortest contact between the crystal's layers is S–S.", "The layer was relaxed with about 14 Å of vacuum between its images, keeping its symmetry, and wasn't tested for distortions or unstable vibrations. Its cell is converged to about 0.3% by its stress, with any steps made between relaxations in fixed cells.", "The space group and the ground state are the bulk crystal's, as are the sizes of the errors in the later notes, though their warnings about the method hold for the layer too.", "The remaining notes are on the crystal's structure and ground state.", "The gap in r²SCAN+rVV10 is typically 20 to 30% too narrow, by our tests."], "caution": "Some of these results are doubtful; see the notes after them.", "values": {"exfoliation_energy_meV_per_Å2": 10.2, "exfoliation_energy_meV_per_atom": 25, "exfoliation_energy_from_a_better_stacking_meV_per_Å2": 14.4, "layer_band_gap_eV": 2.92, "layer_gap_is_direct": true, "layer_valence_top_at": "Γ", "layer_conduction_bottom_at": "Γ", "layer_band_gap_hse06_eV": 3.51, "layer_ionisation_energy_eV": 7.31, "layer_electron_affinity_eV": 4.39, "layer_magnetic_order": "none", "layer_thickness_between_outermost_nuclei_Å": 7.37, "layer_strain_when_freed_percent": {"least": -0.4, "greatest": 0.3}, "layer_spacing_in_the_crystal_Å": 10.37, "shortest_contact_between_layers_Å": 3.61}, "structure": {"free_layer": {"layer_group_in_its_standard_setting": "pm2_1n", "cell": {"a": 3.848, "b": 6.346, "gamma": 90.0}, "columns": ["element", "x", "y", "height_Å"], "atoms": [["Y", 0.5, 0.5343, -1.656], ["Y", 0.0, 0.0343, 1.656], ["Al", 0.0, 0.9666, -2.767], ["Al", 0.5, 0.4666, 2.767], ["S", 0.5, 0.8306, -3.687], ["S", 0.0, 0.3146, -2.833], ["S", 0.0, 0.8072, -0.7], ["S", 0.5, 0.3072, 0.7], ["S", 0.5, 0.8146, 2.833], ["S", 0.0, 0.3306, 3.687]], "relaxed_in": "r²SCAN+rVV10"}, "bulk_crystal": {"cell": {"a": 3.864, "b": 20.73, "c": 6.327}, "sites": [["Y", "4b", 0.25, 0.17, 0], ["Al", "4b", 0.25, 0.3828, 0.0651], ["S", "4b", 0.25, 0.0735, 0.7008], ["S", "4b", 0.25, 0.2833, 0.2273], ["S", "4b", 0.25, 0.3883, 0.7163]], "relaxed_in": "r²SCAN+rVV10", "starting_structure": "a calculated one from the Alexandria database"}}, "ground_state": {"method": "r²SCAN+rVV10", "program": "dft", "energy_above_hull_meV_per_atom": 65, "magnetic_order": "none"}, "notes_on_the_results": {"notes": ["By an estimate from runs of rigid layers, the crystal would gain 4.2 meV/Å² by sliding its layers to another stacking.", "Where the edges lie is less sure than the gap, since other valleys may come close.", "In HSE06, by the DFT code, at the same positions and without spin–orbit coupling, the layer's gap is 3.51 eV, direct or nearly so. The crystal's gap in HSE06 is 3.28 eV."]}, "run_times": {"this_property": ["r²SCAN+rVV10 single point, 29 runs (10 atoms): from 9 s to 19 s (both of those: 72 k-points) on 4 vCPUs, summing to 6.4 min.", "r²SCAN+rVV10 relaxation in a fixed cell, 4 runs (10 atoms, 24 k-points, cell with vacuum, 5 steps): 19 to 21 s each on 4 vCPUs (Intel Xeon), summing to 80 s.", "r²SCAN+rVV10 single point with band energies (10 atoms, 24 k-points, bands at 53 k-points, cell with vacuum): 16 s on 16 vCPUs (AMD EPYC).", "r²SCAN+rVV10 single point with band energies (10 atoms, 24 k-points, bands at 8 k-points, cell with vacuum): 12 s on 4 vCPUs (Intel Xeon).", "HSE06 single point with band energies (10 atoms, 18 k-points, bands at 3 k-points): 17 s on 16 vCPUs (AMD EPYC).", "HSE06 single point with band energies (10 atoms, 36 k-points, bands at 2 k-points): 13 s on 16 vCPUs (AMD EPYC).", "Together these used 44 vCPU-minutes."]}}